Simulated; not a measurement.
{"formula": "K3Y2CrSe6", "space_group": "C2/m", "property": "magnetocrystalline anisotropy and orbital moments", "method": {"name": "r²SCAN with spin–orbit coupling, in the projected form, by second variation", "program": "dft", "known_error": "On insulators with first-row d³ or high-spin d⁵ ions in our tests, it missed the measured anisotropy by up to 0.35 meV per magnetic atom. On eight of those in the DFT code, second variation missed by up to 0.13 meV, which was half of that crystal's measured value, and gave the wrong sign for one with a tiny anisotropy. r²SCAN has no unique form for spins that can tilt. On 60 random magnets with small cells, in the DFT code but with older PAW data and coarser k-meshes, the spin–orbit part in its multicollinear form, which we trust less, differed from the projected form's by a median of 21%, and had the other sign for 6. In the projected form, second variation came within 10% of self-consistent runs for 56 of the 58 of those that had both."}, "notes": ["These values belong to the calculated collinear order, which may well not be the real one, and another order would have others.", "The anisotropy is for 0 K, and includes the dipolar energy. We haven't tested the orbital moments against measurements.", "An element's sites are numbered as they come in the structure.", "The remaining notes are on the crystal's structure and ground state.", "Without a U, the gap in r²SCAN+rVV10 of a compound with moments on an open d shell can be several times too narrow.", "r²SCAN+rVV10 can choose the wrong magnetic order, or give one to a crystal that really has none."], "caution": "Some of these results are doubtful; see the notes after them.", "values": {"anisotropy_constant_MJ_per_m3": 0.0012, "anisotropy_energy_meV_per_magnetic_atom": 0.0024, "easy_axis": "[102]", "hard_axis": "[1 0 −0.14]", "direction_is_clear_of_the_known_error": false, "spin_magnetisation_T": 0.11, "orbital_moments_μB": {"spins along [102]": {"Cr": 0.003, "Se1": 0.003, "Se2": 0.002}, "spins along b": {"Cr": 0.002, "Se1": 0.003, "Se2": 0.001}}}, "structure": {"cell": {"a": 7.024, "b": 12.171, "c": 7.893, "beta": 107.38}, "sites": [["K", "2a", 0, 0, 0], ["K", "4g", 0, 0.3274, 0], ["Y", "4h", 0, 0.166, 0.5], ["Cr", "2d", 0, 0.5, 0.5], ["Se", "4i", 0.2584, 0, 0.7009], ["Se", "8j", 0.221, 0.3453, 0.699]], "relaxed_in": "r²SCAN+rVV10", "starting_structure": "a calculated one from the Alexandria database"}, "ground_state": {"method": "r²SCAN+rVV10", "program": "dft", "energy_above_hull_meV_per_atom": 43, "magnetic_order": "ferromagnetic", "kind_of_order_is_decided_in_this_method": false}, "notes_on_the_results": {"notes": ["Spin–orbit coupling is added to the collinear state by second variation. In r²SCAN the spin moments within atomic spheres are Cr 3.01, Se1 −0.03, Se2 −0.03 μB. Without spin–orbit coupling, and on a rough k-mesh, the gap is about 1.6 eV.", "The easiest direction comes out as [102]. Spins along b cost 0.0024 meV per magnetic atom more, and along [1 0 −0.14], the hardest, 0.0026. The barrier between the first two is K = 0.0012 MJ/m³. K is less than semilocal functionals usually miss by in an insulator, so which direction is easier isn't settled.", "In meV per magnetic atom, the energy along b less that along [102] is made of +0.0045 from spin–orbit coupling in second variation and −0.0021 from the dipolar fields between the atoms (without a sample's shape). Half the change in each element's spin–orbit energy is K −0.0004, Y −0.0011, Cr +0.0039, Se +0.0027. That splits what two elements cause together equally between them, and would add up to the first part if second order were exact.", "Orbital moments are means over a site's atoms, projected on orthogonalised (Löwdin) atomic orbitals, in second variation, and positive where parallel to the atom's spin.", "The anisotropy field 2|K|/M would be 0.0275 T and the hardness 0.36, but no field, magnetic hardness or energy product is given as a value, since K's sign isn't settled.", "The dipolar part is summed over the spin density of the run without spin–orbit coupling. It leaves out each atom's field on itself, taking an atom to be all the points that lie nearest to it. With touching spheres as the atoms, it would be −0.0018 meV per magnetic atom, in place of −0.0021.", "In its projected form, r²SCAN sees the spin density only along the direction that is being tested, so a tilt of the spins away from that direction has no exchange field.", "The finest k-mesh has 240 points, with a smearing of 0.05 eV. The directions are compared by their free energies at that smearing. The PAW data and the cutoff, of 528 eV, are the defaults of the DFT code.", "The remaining notes are on the crystal's structure and ground state.", "The magnetic order is undecided, since the lowest states are too close to rank with confidence.", "The gap depends on the order: in r²SCAN+rVV10 and on the same k-points, another state, with opposed spins and no net moment, has a gap that is 0.07 eV wider."]}, "run_times": {"this_property": ["r²SCAN single point (12 atoms, 30 k-points, spin-polarised): 32 s on 4 vCPUs (Intel Xeon).", "NumPy and SciPy, dipolar sum over the spin density: 14 s on 4 vCPUs (Intel Xeon).", "r²SCAN single point with force-theorem magnetic anisotropy, continued from the converged state, 2 runs (12 atoms, 30 k-points, spin-polarised): 57 s and 4.5 min (240-point k-mesh for the non-self-consistent bands) on 4 vCPUs (Intel Xeon).", "Together these used 25 vCPU-minutes."]}}